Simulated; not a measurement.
{"formula": "Sr2Cu2CoO2S2", "space_group": "I4/mmm", "property": "magnetic ground state among collinear orders", "method": {"name": "r²SCAN", "program": "dft", "known_error": "On insulators without a U in our tests, it told rightly whether a magnet has a net moment or is an antiferromagnet in 124 of 135, missed measured ordered moments by 0.4 μB on average, and gave an order to 9 of 22 that really have none."}, "notes": ["The moments are spins alone, and a site's is that within a sphere whose radius is about 0.4 of its atom's shortest bond.", "r²SCAN puts the magnetic metals Cr, Fe and Co too low in energy beside many of their compounds, so this crystal's energy above the hull may be too high."], "caution": "Some of these results are doubtful; see the notes after them.", "values": {"magnetic_order": "antiferromagnetic", "kind_of_order_is_decided_in_this_method": true, "net_moment_μB_per_formula_unit": 0.0, "site_moments_μB": {"Co": [2.36, -2.36]}, "list_of_orders": [{"order": "the ground state's order (spins opposed in all of the Co–Co pairs at 3.94 Å and none at 9.51 Å)", "energy_meV_per_magnetic_atom": -347}, {"order": "spins opposed in all of the Co–Co pairs at 3.94 Å and all at 9.51 Å", "energy_meV_per_magnetic_atom": -347}, {"order": "spins opposed in half of the Co–Co pairs at 3.94 Å and half at 9.51 Å", "energy_meV_per_magnetic_atom": -286}, {"order": "spins opposed in none of the Co–Co pairs at 3.94 Å and all at 9.51 Å", "energy_meV_per_magnetic_atom": -225}, {"order": "parallel spins", "energy_meV_per_magnetic_atom": 0}]}, "structure": {"cell": {"a": 3.94, "c": 18.192}, "sites": [["Sr", "4e", 0, 0, 0.4076], ["Cu", "4d", 0, 0.5, 0.25], ["Co", "2a", 0, 0, 0], ["O", "4c", 0, 0.5, 0], ["S", "4e", 0, 0, 0.174]], "relaxed_in": "r²SCAN", "starting_structure": "a measured one from the Crystallography Open Database"}, "measured": ["The measured magnetic order of its Co atoms is antiferromagnetic, by neutron diffraction, on a powder, at low temperature (quoted by Okada et al., arXiv:cond-mat/0402034, 2004).", "A real order can be non-collinear, or repeat over a longer distance than any of the few arrangements that are calculated."], "ground_state": {"method": "r²SCAN", "program": "dft", "energy_above_hull_meV_per_atom": 65}, "notes_on_the_results": {"notes": ["By their coarse meshes of k-points, the list's energies can be several meV off.", "Spins are opposed in all of the Co–Co pairs at 3.94 Å and in none at 5.57 Å. The spins form alternating (110) layers, 2.8 Å apart. The pairs that O bridges at over 140° are Co–O–Co at 3.94 Å (180°), all opposed.", "This is the lowest state found from 15 collinear starts. The list's distances and energies, per Co, are from rougher runs with fewer k-points, on one structure close to the final one. With the two compared states relaxed and with the full k-points, this state lies 242 meV per Co below parallel spins. In the list, the states at −225 and 0 are metals.", "Parallel spins weren't found with it split alike, so the difference between the two isn't a coupling of spins alone.", "A distortion to a lower symmetry strains the crystal by up to 0.9%, which is averaged out in the structure that is given.", "Without a U, the gap in r²SCAN of a compound with moments on an open d shell can be several times too narrow."]}}